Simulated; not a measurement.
{"formula": "Nd3Tl", "space_group": "Pm-3m", "property": "magnetic moments under pressure", "method": {"name": "r²SCAN, from cells of slightly less and more volume with the shape and atoms relaxed, at 0 K", "program": "our DFT code", "known_error": "In our tests of r²SCAN on three strongly magnetic metals, the net moment's fall with pressure was within 12% of the measured one in two of them, but three times too small in YFe₂, and in 29 crystals whose d ln m/d ln V was 1 or more, another meta-GGA found no magnetic order in half, and typically differed by a factor of two in the rest; none of those tests used our PAW files with 4f in the core."}, "notes": ["The values leave out spin–orbit coupling.", "The remaining notes are on the crystal's structure and ground state.", "Nd is calculated as trivalent, with its 4f electrons held in the core, so their moment and levels are left out. Its PAW file is pslibrary's, regenerated with an added f projector that was set by agreement with VASP.", "The ground state's values with spin–orbit coupling are our DFT code's without it, plus the changes that VASP finds in r²SCAN, since our DFT code can't add it with our PAW files that hold 4f electrons in the core."], "caution": "The crystal's structure or ground state is in some doubt; see the notes after the results.", "values": {"log_moment_slope_with_log_volume": 3.93, "hydrostatic_bulk_modulus_GPa": 42.2}, "structure": {"cell": {"a": 4.988}, "sites": [["Nd", "3c", 0, 0.5, 0.5], ["Tl", "1a", 0, 0, 0]], "relaxed_in": "r²SCAN", "starting_structure": "a measured one from the Crystallography Open Database"}, "ground_state": {"method": "r²SCAN", "program": "our DFT code", "energy_above_hull_meV_per_atom": 11, "magnetic_order_without_4f_moments": "ferromagnetic", "kind_of_order_is_decided_in_this_method": false}, "notes_on_the_results": {"notes": ["With 2% less and more volume (steps of 0.02 in ln V), and the shape and atoms relaxed, in the same magnetic order, the pressure changes by +0.88 and −0.81 GPa, which is a bulk modulus of 42.2 GPa.", "The integral of the spin density's size, which is 0.34 μB per atom, changes by −8.27% when squeezed and by +7.46% when stretched, so d ln m/d ln V is 3.93. The net moment changes by −0.093 and +0.083 μB per formula unit.", "The remaining notes are on the crystal's structure and ground state.", "Only estimates put some other structures of this formula higher, so one may still be lower. They rest partly on a stored DFT result in VASP's r²SCAN, shifted by a fit to the scale of our DFT code's r²SCAN, and partly on a structure that a learned potential relaxed, and DFT didn't.", "The magnetic order is undecided, since the lowest states are too close to rank with confidence. DFT often gives a metal weak moments, outside its 4f shells, that the real one lacks, so this one's may not be real."]}, "run_times": {"this_property": ["Our DFT code, r²SCAN relaxation in a fixed cell, 3 runs (4 atoms, 13×13×13 k-mesh, spin-polarised, 1 step): 9 to 11 s each on 16 vCPUs (AMD EPYC), summing to 31 s."]}}